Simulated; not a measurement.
{"formula": "SrNb3O7N", "space_group": "Cm", "property": "spin–orbit splittings at the band edges", "method": {"name": "r²SCAN with spin–orbit coupling", "program": "dft", "known_error": "In our tests on 11 semiconductors with no atom heavier than tellurium, r²SCAN's split-off energies were typically 5% under the measured ones (in Carrier and Wei, arXiv:cond-mat/0403409), while its gaps are usually too narrow, and its spin splittings have had only one test against measurement (Sakano et al., arXiv:1205.3005)."}, "notes": ["The bands, and so the gap, were made self-consistent with spin–orbit coupling, with no atom moved.", "Coordinates of k are in the reciprocal axes of the conventional cell.", "The remaining notes are on the crystal's structure and ground state.", "The gap in r²SCAN is typically 20 to 30% too narrow, by our tests."], "values": {"r²SCAN_gap_without_the_coupling_eV": 1.98, "r²SCAN_gap_with_the_coupling_eV": 1.97, "valence_top_at": "near k = (0.17, 0.5, −0.5)", "conduction_bottom_at": "near k = (0.33, 0, −0.17)", "valence_spin_splitting_meV": 0, "valence_spin_splitting_coefficient_α_eV_Å": "under 0.05", "conduction_spin_splitting_meV": 8, "conduction_spin_splitting_coefficient_α_eV_Å": "under 0.05"}, "structure": {"cell": {"a": 20.502, "b": 3.795, "c": 8.864, "beta": 90.62}, "sites": [["Sr", "2a", 0, 0, 0], ["Sr", "2a", 0.0377, 0, 0.4945], ["Nb", "2a", 0.2525, 0, 0.9746], ["Nb", "2a", 0.3844, 0, 0.2905], ["Nb", "2a", 0.3932, 0, 0.6851], ["Nb", "2a", 0.6422, 0, 0.8094], ["Nb", "2a", 0.6436, 0, 0.1831], ["Nb", "2a", 0.7778, 0, 0.4981], ["O", "2a", 0.1708, 0, 0.16], ["O", "2a", 0.3107, 0, 0.4957], ["O", "2a", 0.3162, 0, 0.1519], ["O", "2a", 0.317, 0, 0.8349], ["O", "2a", 0.4443, 0, 0.5023], ["O", "2a", 0.4545, 0, 0.1692], ["O", "2a", 0.4561, 0, 0.8273], ["O", "2a", 0.5789, 0, 0.6641], ["O", "2a", 0.5818, 0, 0.3284], ["O", "2a", 0.7223, 0, 0.6509], ["O", "2a", 0.7247, 0, 0.3379], ["O", "2a", 0.7321, 0, 0.0078], ["O", "2a", 0.8698, 0, 0.6581], ["O", "2a", 0.8715, 0, 0.3429], ["N", "2a", 0.174, 0, 0.8381], ["N", "2a", 0.5917, 0, 0.9992]], "relaxed_in": "r²SCAN", "starting_structure": "a calculated one from the Alexandria database"}, "ground_state": {"method": "r²SCAN", "program": "dft", "energy_above_hull_meV_per_atom": 104, "magnetic_order": "none"}, "notes_on_the_results": {"notes": ["Without the coupling, neither edge is a threefold level that lies clear of the other bands, so no split-off energy is given.", "Spins at the valence edge: the band's two branches lie within 1 meV of each other. Near the zone-boundary point k = (0.5, 0.5, −0.5) they have no splitting that is linear in k, or one with a coefficient under 0.05 eV Å. The fit gives about 0.014, which is too small to be resolved here.", "Spins at the conduction edge: the band's two branches lie 8.3 meV apart. The edge lies 0.155 Å⁻¹ from Γ, where time reversal makes them meet, and 1.9 meV lower than the band there. Near Γ they have no splitting that is linear in k, or one with a coefficient under 0.05 eV Å. The fit gives about 0.043, which is too small to be resolved here."]}, "run_times": {"this_property": ["r²SCAN+SOC single point with band energies (24 atoms, 36 k-points, with a search for the band edges over many further k-points): 1.7 min on 16 vCPUs (AMD EPYC)."]}}